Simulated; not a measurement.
{"material": "Pd(111) on MgO(110) (rock salt structure)", "family": "metal films on oxides and halides", "design": {"metal": "Pd(111)", "substrate": "MgO(110)"}, "interface": "Pd(111) on MgO(110) (rock salt structure)", "metal_structure": "fcc", "model": "A clean film on a clean face, at 0 K. It is strained to a common cell with at least six of its atoms to a layer, and never to a smaller one or a multiple of that, even where the two lattices match, so it usually meets the face at many different sites. The work of adhesion is the work to part them, or twice the metal's surface energy if that is less. The contact angle follows from it by the Young–Dupré equation.", "method": "r²SCAN+rVV10 with PAW at 450 eV, in the DFT code. The learned potential PET-MAD searched for the face's reconstruction and the film's placing, and DFT relaxed the lowest that it found, with the ceramic's lower half held and the film's outer layers rigid. There is no dipole correction. Each material's crystal and surface energy, and an insulator's band edges, were calculated once beforehand, and aren't among this design's timed runs.", "check_against_measurements": {"summary": "The work of adhesion was compared with published wetting, mostly read at second hand (Harding 1970, Ogino 1973, Li 1992, Gladkikh 2015, and others). Nearly all is of liquid drops, whose works were divided by 0.78, the median ratio of the liquids' measured tensions to the calculated surface energies. On 46 pairs, changes were 0.73 J/m² off, against 0.84 for predicting none, but changes of substrate alone were no better than predicting none, and Fe, Co and Ni on silica came out about 1 J/m² too low. So the least change is supported only for a change of metal. A single contact angle, fitted to all pairs, does better, at 0.60. Pairs that reacted in the laboratory were left out, though some are allowed here, such as Ti on MgO. The angle was not scored, and the height and the barrier are unchecked. Three pairs that were found later, on Y₂O₃ and BaTiO₃, were missed by 0.4 to 0.6 J/m², and leave those figures nearly as they are. Only 16 of the listed crystals were compared, so the rest are unchecked, as are films of Sb, Bi and compounds.", "properties": {"work of adhesion": {"bar": "missed, with an error in a change of 0.73 J/m² where at most 0.45 was allowed, and 73% of signs right where 80% were needed", "least_change_taken_as_resolved": "0.8 J/m²"}}, "failed": {"a work of adhesion's change between two substrates": "an error in a change of 0.68 J/m², against a bar of 0.45 and 0.60 for predicting no change"}}, "work_of_adhesion_J_per_m2": 2.08, "work_to_part_J_per_m2": 2.08, "work_to_part_before_sides_relax_J_per_m2": 2.23, "work_to_part_by_PET_MAD_J_per_m2": 1.68, "contact_angle_degrees": 84, "metal_surface_energy_J_per_m2": 1.89, "ceramic_surface_energy_mean_of_both_faces_J_per_m2": 2.67, "first_layer_above_highest_ceramic_atom_angstrom": 2.18, "first_layer_to_nearest_ceramic_atom": {"Pd–O": {"least_angstrom": 2.11, "mean_angstrom": 2.64}, "Pd–Mg": {"least_angstrom": 2.6, "mean_angstrom": 2.7}}, "in_the_top_angstrom_of_a_cell_of_the_bare_face": "1 O and 1 Mg", "area_angstrom2": 87.1, "film_principal_strains": [0.0258, -0.0039], "angle_as_laid_between_film_shortest_in_plane_bond_and_face_shortest_repeat_degrees": 6.7, "k_mesh": [4, 2, 1], "electron_barrier_with_HSE06_edges_eV": 3.53, "ceramic_HSE06_gap_on_its_mesh_eV": 6.61, "barrier_range_over_the_middle_atoms_eV": 0.27, "barrier_definition": "The bulk's HSE06 conduction edge, lined up on the electrostatic potential at the slab's middle atoms, less the slab's r²SCAN+rVV10 Fermi level. The range is the span of those atoms' line-ups. That span is between single sites of a thin, relaxed slab, and isn't the mean's error. In 173 test designs the innermost atoms alone moved the mean by at most about 0.25 eV.", "bulk_HSE06_and_r2SCAN_edges_seconds_on_16_CPUs": 3, "structure_relaxed_by_PET_MAD": {"cell_angstrom": [[-5.933, 4.195, 0.0], [-8.899, -8.39, 0.0], [0.0, 0.0, 27.273]], "elements": ["O", "O", "O", "O", "O", "O", "O", "Mg", "Mg", "Mg", "Mg", "Mg", "Mg", "Mg", "O", "O", "O", "O", "O", "O", "O", "Mg", "Mg", "Mg", "Mg", "Mg", "Mg", "Mg", "O", "O", "O", "O", "O", "O", "O", "Mg", "Mg", "Mg", "Mg", "Mg", "Mg", "Mg", "O", "O", "O", "O", "O", "O", "O", "Mg", "Mg", "Mg", "Mg", "Mg", "Mg", "Mg", "O", "O", "O", "O", "O", "O", "O", "Mg", "Mg", "Mg", "Mg", "Mg", "Mg", "Mg", "O", "O", "O", "O", "O", "O", "O", "Mg", "Mg", "Mg", "Mg", "Mg", "Mg", "Mg", "Pd", "Pd", "Pd", "Pd", "Pd", "Pd", "Pd", "Pd", "Pd", "Pd", "Pd", "Pd", "Pd", "Pd", "Pd", "Pd", "Pd", "Pd", "Pd", "Pd", "Pd", "Pd", "Pd", "Pd", "Pd", "Pd", "Pd", "Pd", "Pd", "Pd", "Pd", "Pd", "Pd", "Pd", "Pd", "Pd", "Pd", "Pd", "Pd", "Pd", "Pd", "Pd", "Pd", "Pd", "Pd", "Pd", "Pd", "Pd", "Pd", "Pd", "Pd", "Pd"], "positions_angstrom": [[-11.869, -2.095, 5.5], [-8.902, -2.095, 5.5], [-2.969, -2.095, 5.5], [-5.936, -2.095, 5.5], [-5.936, 2.1, 5.5], [-11.869, -6.29, 5.5], [-8.902, -6.29, 5.5], [-11.868, -4.196, 5.569], [-8.902, -4.196, 5.569], [-8.902, -0.0, 5.569], [-5.935, -4.196, 5.569], [-5.935, -0.0, 5.569], [-2.969, -0.0, 5.569], [-0.002, -0.0, 5.569], [-10.384, -4.195, 6.916], [-7.418, -4.195, 6.916], [-7.418, 0.0, 6.916], [-4.452, -4.195, 6.916], [-4.452, 0.0, 6.916], [-1.485, 0.0, 6.916], [-13.351, -4.195, 6.916], [-10.384, -2.098, 6.87], [-7.417, -2.098, 6.87], [-7.417, 2.097, 6.87], [-4.451, -2.098, 6.87], [-4.451, 2.097, 6.87], [-10.384, -6.293, 6.87], [-7.417, -6.293, 6.87], [-11.866, -2.098, 8.44], [-8.899, -2.098, 8.44], [-2.966, -2.098, 8.44], [-5.933, -2.098, 8.44], [-5.933, 2.098, 8.44], [-2.966, 2.098, 8.44], [-8.899, -6.293, 8.44], [-11.866, -4.195, 8.44], [-8.899, -4.195, 8.44], [-8.899, 0.0, 8.44], [-5.933, -4.195, 8.44], [-5.933, -0.0, 8.44], [-2.966, -0.0, 8.44], [0.0, 0.0, 8.44], [-10.374, -4.199, 9.901], [-7.417, -4.194, 9.902], [-7.425, 0.007, 9.895], [-4.458, -4.189, 9.9], [-4.452, 0.002, 9.887], [-1.479, -0.002, 9.891], [-13.338, -4.201, 9.896], [-10.382, -2.096, 9.902], [-7.422, -2.089, 9.9], [-7.419, 2.103, 9.884], [-4.456, -2.086, 9.894], [-4.445, 2.089, 9.885], [-10.374, -6.306, 9.897], [-7.409, -6.3, 9.902], [-11.854, -2.101, 11.407], [-8.914, -2.086, 11.406], [-2.994, -2.081, 11.394], [-5.962, -2.076, 11.404], [-5.93, 2.097, 11.38], [-2.933, 2.08, 11.399], [-8.871, -6.312, 11.408], [-11.833, -4.213, 11.431], [-8.888, -4.202, 11.436], [-8.929, 0.02, 11.433], [-5.946, -4.182, 11.436], [-5.95, 0.014, 11.436], [-2.965, -0.004, 11.451], [0.021, -0.019, 11.435], [-10.35, -4.222, 12.804], [-7.418, -4.188, 12.805], [-7.468, 0.044, 12.8], [-4.484, -4.157, 12.805], [-4.482, 0.032, 12.807], [-1.444, -0.044, 12.813], [-13.293, -4.236, 12.793], [-10.385, -2.091, 12.838], [-7.453, -2.064, 12.833], [-7.435, 2.096, 12.773], [-4.499, -2.054, 12.822], [-4.422, 2.087, 12.776], [-10.33, -6.338, 12.83], [-7.382, -6.317, 12.836], [-21.024, -5.872, 15.134], [-23.822, -6.145, 15.126], [-17.338, -2.791, 15.143], [-19.967, -3.295, 15.0], [-22.644, -3.663, 14.942], [-19.457, -8.129, 14.936], [-13.355, 0.03, 14.935], [-16.15, -0.194, 14.93], [-18.892, -0.451, 14.912], [-15.634, -5.006, 14.963], [-18.279, -5.5, 15.117], [-11.803, -2.188, 15.128], [-14.603, -2.454, 15.141], [-19.597, -6.495, 17.312], [-22.37, -6.792, 17.323], [-15.797, -3.544, 17.344], [-18.51, -3.887, 17.35], [-21.224, -4.216, 17.314], [-23.961, -4.514, 17.292], [-11.887, -0.607, 17.287], [-14.647, -0.903, 17.286], [-17.394, -1.225, 17.265], [-20.102, -1.618, 17.176], [-16.854, -6.176, 17.261], [-16.245, 1.306, 17.325], [-13.072, -3.208, 17.328], [-18.169, -7.115, 19.526], [-20.907, -7.438, 19.526], [-14.289, -4.211, 19.526], [-17.028, -4.534, 19.526], [-19.766, -4.856, 19.526], [-22.504, -5.179, 19.526], [-10.41, -1.306, 19.526], [-13.148, -1.629, 19.526], [-15.887, -1.952, 19.526], [-18.625, -2.274, 19.526], [-21.363, -2.597, 19.526], [-14.746, 0.63, 19.526], [-17.484, 0.307, 19.526], [-21.059, -5.824, 21.773], [-23.797, -6.147, 21.773], [-17.18, -2.92, 21.773], [-19.918, -3.243, 21.773], [-22.656, -3.565, 21.773], [-19.462, -8.083, 21.773], [-13.3, -0.016, 21.773], [-16.039, -0.338, 21.773], [-18.777, -0.661, 21.773], [-15.582, -5.179, 21.773], [-18.321, -5.502, 21.773], [-11.703, -2.274, 21.773], [-14.442, -2.597, 21.773]]}, "structure_relaxed_by_DFT": {"cell_angstrom": [[-5.933, 4.195, 0.0], [-8.899, -8.39, 0.0], [0.0, 0.0, 27.273]], "elements": ["O", "O", "O", "O", "O", "O", "O", "Mg", "Mg", "Mg", "Mg", "Mg", "Mg", "Mg", "O", "O", "O", "O", "O", "O", "O", "Mg", "Mg", "Mg", "Mg", "Mg", "Mg", "Mg", "O", "O", "O", "O", "O", "O", "O", "Mg", "Mg", "Mg", "Mg", "Mg", "Mg", "Mg", "O", "O", "O", "O", "O", "O", "O", "Mg", "Mg", "Mg", "Mg", "Mg", "Mg", "Mg", "O", "O", "O", "O", "O", "O", "O", "Mg", "Mg", "Mg", "Mg", "Mg", "Mg", "Mg", "O", "O", "O", "O", "O", "O", "O", "Mg", "Mg", "Mg", "Mg", "Mg", "Mg", "Mg", "Pd", "Pd", "Pd", "Pd", "Pd", "Pd", "Pd", "Pd", "Pd", "Pd", "Pd", "Pd", "Pd", "Pd", "Pd", "Pd", "Pd", "Pd", "Pd", "Pd", "Pd", "Pd", "Pd", "Pd", "Pd", "Pd", "Pd", "Pd", "Pd", "Pd", "Pd", "Pd", "Pd", "Pd", "Pd", "Pd", "Pd", "Pd", "Pd", "Pd", "Pd", "Pd", "Pd", "Pd", "Pd", "Pd", "Pd", "Pd", "Pd", "Pd", "Pd", "Pd"], "positions_angstrom": [[-11.869, -2.095, 5.5], [-8.902, -2.095, 5.5], [-2.969, -2.095, 5.5], [-5.936, -2.095, 5.5], [-5.936, 2.1, 5.5], [-11.869, -6.29, 5.5], [-8.902, -6.29, 5.5], [-11.868, -4.196, 5.569], [-8.902, -4.196, 5.569], [-8.902, -0.0, 5.569], [-5.935, -4.196, 5.569], [-5.935, -0.0, 5.569], [-2.969, -0.0, 5.569], [-0.002, -0.0, 5.569], [-10.384, -4.195, 6.916], [-7.418, -4.195, 6.916], [-7.418, 0.0, 6.916], [-4.452, -4.195, 6.916], [-4.452, 0.0, 6.916], [-1.485, 0.0, 6.916], [-13.351, -4.195, 6.916], [-10.384, -2.098, 6.87], [-7.417, -2.098, 6.87], [-7.417, 2.097, 6.87], [-4.451, -2.098, 6.87], [-4.451, 2.097, 6.87], [-10.384, -6.293, 6.87], [-7.417, -6.293, 6.87], [-11.866, -2.098, 8.44], [-8.899, -2.098, 8.44], [-2.966, -2.098, 8.44], [-5.933, -2.098, 8.44], [-5.933, 2.098, 8.44], [-2.966, 2.098, 8.44], [-8.899, -6.293, 8.44], [-11.866, -4.195, 8.44], [-8.899, -4.195, 8.44], [-8.899, 0.0, 8.44], [-5.933, -4.195, 8.44], [-5.933, 0.0, 8.44], [-2.966, 0.0, 8.44], [0.0, 0.0, 8.44], [-10.375, -4.199, 9.906], [-7.417, -4.193, 9.908], [-7.427, 0.008, 9.904], [-4.458, -4.188, 9.906], [-4.452, 0.003, 9.903], [-1.479, -0.002, 9.905], [-13.339, -4.201, 9.903], [-10.383, -2.095, 9.887], [-7.422, -2.088, 9.886], [-7.419, 2.104, 9.871], [-4.457, -2.086, 9.881], [-4.446, 2.091, 9.871], [-10.376, -6.303, 9.882], [-7.411, -6.298, 9.887], [-11.856, -2.1, 11.404], [-8.914, -2.085, 11.404], [-2.997, -2.077, 11.396], [-5.963, -2.073, 11.404], [-5.931, 2.098, 11.38], [-2.934, 2.079, 11.398], [-8.873, -6.311, 11.405], [-11.837, -4.206, 11.409], [-8.89, -4.199, 11.414], [-8.929, 0.018, 11.413], [-5.946, -4.183, 11.415], [-5.95, 0.015, 11.422], [-2.966, 0.0, 11.441], [0.019, -0.012, 11.417], [-10.354, -4.219, 12.781], [-7.42, -4.188, 12.783], [-7.467, 0.046, 12.789], [-4.483, -4.156, 12.786], [-4.483, 0.04, 12.812], [-1.442, -0.044, 12.814], [-13.298, -4.232, 12.778], [-10.387, -2.09, 12.817], [-7.455, -2.068, 12.812], [-7.437, 2.095, 12.746], [-4.502, -2.058, 12.799], [-4.427, 2.099, 12.749], [-10.333, -6.325, 12.804], [-7.384, -6.311, 12.814], [-21.028, -5.867, 15.108], [-23.824, -6.144, 15.112], [-17.327, -2.799, 15.105], [-19.963, -3.311, 14.938], [-22.646, -3.665, 14.898], [-19.458, -8.125, 14.898], [-13.352, 0.028, 14.897], [-16.142, -0.206, 14.889], [-18.878, -0.467, 14.871], [-15.624, -4.997, 14.892], [-18.271, -5.496, 15.074], [-11.798, -2.192, 15.116], [-14.59, -2.459, 15.12], [-19.594, -6.496, 17.251], [-22.37, -6.797, 17.267], [-15.802, -3.57, 17.282], [-18.516, -3.89, 17.287], [-21.218, -4.205, 17.258], [-23.953, -4.5, 17.24], [-11.882, -0.598, 17.235], [-14.645, -0.903, 17.229], [-17.392, -1.232, 17.202], [-20.105, -1.629, 17.103], [-16.85, -6.179, 17.195], [-16.246, 1.292, 17.27], [-13.074, -3.232, 17.273], [-18.174, -7.123, 19.452], [-20.912, -7.446, 19.452], [-14.295, -4.219, 19.452], [-17.033, -4.542, 19.452], [-19.772, -4.864, 19.452], [-22.51, -5.187, 19.452], [-10.416, -1.314, 19.452], [-13.154, -1.637, 19.452], [-15.892, -1.96, 19.452], [-18.63, -2.282, 19.452], [-21.369, -2.605, 19.452], [-14.751, 0.622, 19.452], [-17.49, 0.299, 19.452], [-21.065, -5.832, 21.698], [-23.803, -6.155, 21.698], [-17.185, -2.928, 21.698], [-19.924, -3.251, 21.698], [-22.662, -3.573, 21.698], [-19.467, -8.091, 21.698], [-13.306, -0.024, 21.698], [-16.044, -0.346, 21.698], [-18.783, -0.669, 21.698], [-15.588, -5.187, 21.698], [-18.326, -5.51, 21.698], [-11.709, -2.282, 21.698], [-14.447, -2.605, 21.698]]}, "run_times": ["search of a film's placings with PET-MAD (136 atoms): 68 s on 16 vCPUs (AMD EPYC).", "r²SCAN+rVV10 relaxation of a slab, 5 runs (52 to 136 atoms): 34 to 274 s each on 16 vCPUs (AMD EPYC, Intel Xeon).", "r²SCAN+rVV10 levels of a slab (136 atoms): 94 s on 16 vCPUs (AMD EPYC)."]}